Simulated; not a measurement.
{"formula": "CuAu3Al", "space_group": "C2/m", "property": "Bader charges", "method": {"name": "r²SCAN, with Bader's analysis of the density", "program": "our DFT code", "known_error": "In our tests on over 100 crystals, our DFT code's and VASP's mean charges of an element differed by 0.01 e in the median, and by about 0.3 e at most, in perchlorates, where our DFT code's match a calculation with all the electrons."}, "notes": ["Sites are numbered by element in the order of the structure's list, and are given only where an element's atoms differ by 0.05 e or more.", "A Bader charge is not an oxidation state: in a salt it's usually smaller, and in an alloy it also counts how the atoms share the space.", "Our own script averages the atoms' charges, and gives any maximum of the density on a bond between two like atoms of a non-metal or metalloid to those atoms.", "Electrons between the atoms, as in an electride, count as an atom's unless the density has a maximum there.", "The values leave out spin–orbit coupling."], "values": {"mean_charges_e": {"Cu": 0.29, "Au": -0.74, "Al": 1.92}, "charges_of_unlike_sites_e": {"Au1": -0.58, "Au2": -1.09, "Au3": -0.53}, "mean_basin_volumes_Å3": {"Cu": 11.4, "Au": 20.7, "Al": 6.9}}, "structure": {"cell": {"a": 13.937, "b": 4.246, "c": 5.485, "beta": 98.03}, "sites": [["Cu", "4i", 0.2113, 0, 0.1703], ["Au", "4i", 0.0288, 0, 0.2593], ["Au", "4i", 0.1807, 0, 0.6773], ["Au", "4i", 0.3962, 0, 0.0591], ["Al", "4i", 0.3633, 0, 0.5804]], "relaxed_in": "r²SCAN", "starting_structure": "a calculated one from the Alexandria database"}, "ground_state": {"method": "r²SCAN", "program": "our DFT code", "energy_above_hull_meV_per_atom": 37, "magnetic_order": "none"}, "notes_on_the_results": {"notes": ["The remaining notes are on the crystal's structure and ground state.", "The crystal's relaxation began in space group P-1 with 10 atoms in the primitive cell, and ended within 0.03 Å of the higher symmetry of space group C2/m.", "Another structure of this formula, one from Alexandria in space group Cmcm, lies 37 meV per atom below the crystal."]}, "run_times": {"this_property": ["Our DFT code, r²SCAN single point with Bader charges (10 atoms, 600 k-points): 22 s on 16 vCPUs (AMD EPYC)."]}}